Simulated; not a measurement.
{"formula": "LaRhAu2", "space_group": "I4/mmm", "property": "electric field gradients and quadrupole couplings", "method": {"name": "r²SCAN", "program": "dft", "known_error": "These runs use's own PAW data, which differ from the ground state's."}, "notes": ["The gradients are for atoms at rest. Vzz is the tensor's principal value of largest size. A coupling is the size of eQVzz/h, for the isotope's tabulated quadrupole moment Q (Stone, IAEA, INDC(NDS)-0833, 2021).", "Spin–orbit coupling is left out, which can move the gradients at and beside Au. In our tests it moved some heavy elements' by next to nothing, and Bi's in Bi₂Se₃ by over half."], "caution": "Some of these results are doubtful; see the notes after them.", "structure": {"cell": {"a": 4.035, "c": 9.734}, "sites": [["La", "2a", 0, 0, 0], ["Rh", "2b", 0, 0, 0.5], ["Au", "4d", 0, 0.5, 0.25]], "relaxed_in": "r²SCAN", "starting_structure": "a calculated one from the Alexandria database"}, "values": {"sites": {"La": {"Vzz_1e21_V_per_m2": -11.6, "asymmetry": 0.0, "isotope": "139La", "quadrupole_coupling_size_MHz": 57.9, "highest_NQR_line_MHz": 12.4}, "Rh": {"Vzz_1e21_V_per_m2": -13.8, "asymmetry": 0.0}, "Au": {"Vzz_1e21_V_per_m2": 13.6, "asymmetry": 0.0, "Vzz_axis": "along c", "isotope": "197Au", "quadrupole_coupling_size_MHz": 180, "highest_NQR_line_MHz": 89.8}}}, "ground_state": {"method": "r²SCAN", "program": "dft", "energy_above_hull_meV_per_atom": 87, "magnetic_order": "none"}, "notes_on_the_results": {"notes": ["By Löwdin's projections in the DFT code, Au's d orbitals hold 9.65 electrons, and dxy + dx²−y² − (dxz + dyz)/2 − dz² is +0.01, with z along the axis of Vzz. These counts move charge from anions to cations, so they compare only between sites with like neighbours, and to about 0.03 electron. A positive imbalance makes Vzz more positive, but uneven p orbitals, which aren't counted, often outweigh it.", "The gradient at Au is less sure than the known error says. Those of linear gold(I) were 11 to 38% too small, and those of square-planar gold(III) up to 1.9 mm/s off, most of all where the measured one is near zero.", "At La and Rh, a coarser mesh of k-points may change the gradient by up to a quarter, or by 0.04 × 10²¹ V/m² where it is small."]}, "run_times": {"this_property": ["r²SCAN single point with electric field gradients (4 atoms, 12,800 k-points): 86 s on 4 vCPUs (Intel Xeon).", "r²SCAN single point with electric field gradients on a coarser k-mesh as a check (4 atoms, 4,800 k-points): 25 s on 4 vCPUs (Intel Xeon).", "r²SCAN single point (4 atoms, 3,087 k-points): 38 s on 4 vCPUs (Intel Xeon).", "Together these used 9.9 vCPU-minutes."]}}